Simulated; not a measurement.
{"material": "CoAl(110) on Ta₂B(101) (CuAl₂ structure)", "family": "metal films on borides", "design": {"metal": "CoAl(110)", "substrate": "Ta2B(101)"}, "interface": "CoAl(110) on Ta₂B(101) (CuAl₂ structure)", "metal_structure": "caesium chloride", "model": "A clean film on a clean face, at 0 K. It is strained to a common cell with at least six of its atoms to a layer, and never to a smaller one or a multiple of that, even where the two lattices match, so it usually meets the face at many different sites. The work of adhesion is the work to part them, or twice the metal's surface energy if that is less. The contact angle follows from it by the Young–Dupré equation.", "method": "r²SCAN+rVV10 with PAW at 450 eV, in the DFT code. The learned potential PET-MAD searched for the face's reconstruction and the film's placing, and DFT relaxed the lowest that it found, with the ceramic's lower half held and the film's outer layers rigid. There is no dipole correction. Each material's crystal and surface energy, and an insulator's band edges, were calculated once beforehand, and aren't among this design's timed runs.", "check_against_measurements": {"summary": "The work of adhesion was compared with published wetting, mostly read at second hand (Samsonov 1973, Passerone 2006 and 2007, and others). Nearly all is of liquid drops, whose works were divided by 0.78, the median ratio of the liquids' measured tensions to the calculated surface energies. On 18 pairs, changes were 1.21 J/m² off, against 1.36 for predicting none. All 18 were calculated to wet fully, though 13 were measured at over 90°, perhaps on oxidised faces. Each value is then twice the metal's surface energy, whatever the substrate. With one disputed pair, Cu on TiB₂, the method is no better than predicting no change. The height is unchecked. Those pairs are all on TiB₂, ZrB₂ and HfB₂, so the other borides are unchecked, as are films of Sb, Bi and compounds.", "properties": {"work of adhesion": {"bar": "missed, with an error in a change of 1.21 J/m² where at most 0.45 was allowed, and 55% of signs right where 80% were needed", "least_change_taken_as_resolved": "1.3 J/m²"}}}, "warnings": ["The film is perfectly ordered, and none of its elements is let gather at a face. Its contact angle is only formal."], "caution": "Some of these results are doubtful; see the notes after them.", "work_of_adhesion_J_per_m2": 4.26, "work_to_part_J_per_m2": 4.26, "work_to_part_before_sides_relax_J_per_m2": 5.7, "work_to_part_by_PET_MAD_J_per_m2": 3.8, "given_back_as_sides_relax_J_per_m2": {"film": 1.26, "ceramic": 0.18}, "contact_angle_degrees": 53, "metal_surface_energy_J_per_m2": 2.67, "ceramic_surface_energy_mean_of_both_faces_J_per_m2": 3.65, "first_layer_above_highest_ceramic_atom_angstrom": 1.83, "first_layer_to_nearest_ceramic_atom": {"Al–Ta": {"least_angstrom": 2.53, "mean_angstrom": 2.74, "film_atoms": 6, "film_atoms_near_the_least": 6, "near_means_within_angstrom": 0.35}, "Al–B": {"least_angstrom": 2.4, "mean_angstrom": 3.03, "film_atoms": 6, "film_atoms_near_the_least": 2, "near_means_within_angstrom": 0.35}, "Co–Ta": {"least_angstrom": 2.34, "mean_angstrom": 2.52, "film_atoms": 6, "film_atoms_near_the_least": 6, "near_means_within_angstrom": 0.35}, "Co–B": {"least_angstrom": 2.15, "mean_angstrom": 2.96, "film_atoms": 6, "film_atoms_near_the_least": 2, "near_means_within_angstrom": 0.35}}, "in_the_top_angstrom_of_a_cell_of_the_bare_face": "2 Ta and 1 B", "area_angstrom2": 65.3, "film_principal_strains": [0.0248, -0.0535], "angle_as_laid_between_film_shortest_in_plane_bond_and_face_shortest_repeat_degrees": 0.0, "k_mesh": [5, 2, 1], "crystals": ["Ta₂B is indexed in I4/mcm, with a = 5.775 Å, c = 4.853 Å, as DFT relaxed it. It started from the Crystallography Open Database's entry 1511330, which PET-MAD relaxed first.", "CoAl is indexed in Pm-3m, with a = 2.818 Å, as DFT relaxed it. It started from the Materials Project's entry mp-284, which PET-MAD relaxed first."], "structure_relaxed_by_PET_MAD": {"cell_angstrom": [[4.75, 0.0, 0.0], [1.032, 13.757, 0.0], [0.0, 0.0, 28.941]], "elements": ["Ta", "Ta", "Ta", "B", "B", "B", "Ta", "Ta", "Ta", "Ta", "Ta", "Ta", "B", "B", "B", "Ta", "Ta", "Ta", "Ta", "Ta", "Ta", "B", "B", "B", "Ta", "Ta", "Ta", "Ta", "Ta", "Ta", "B", "B", "B", "Ta", "Ta", "Ta", "Ta", "Ta", "Ta", "B", "B", "B", "Ta", "Ta", "Ta", "Ta", "Ta", "Ta", "B", "B", "B", "Ta", "Ta", "Ta", "Al", "Al", "Al", "Al", "Al", "Al", "Co", "Co", "Co", "Co", "Co", "Co", "Al", "Al", "Al", "Al", "Al", "Al", "Co", "Co", "Co", "Co", "Co", "Co", "Al", "Al", "Al", "Al", "Al", "Al", "Co", "Co", "Co", "Co", "Co", "Co", "Al", "Al", "Al", "Al", "Al", "Al", "Co", "Co", "Co", "Co", "Co", "Co"], "positions_angstrom": [[2.738, 3.954, 5.5], [1.499, 8.539, 5.5], [5.01, 13.125, 5.5], [0.295, 3.438, 5.976], [3.806, 8.023, 5.976], [2.567, 12.609, 5.976], [1.56, 1.172, 6.018], [5.071, 5.758, 6.018], [3.832, 10.343, 6.018], [3.934, 1.755, 7.234], [2.695, 6.34, 7.234], [1.456, 10.926, 7.234], [4.07, 4.171, 7.446], [2.831, 8.757, 7.446], [1.592, 13.342, 7.446], [1.626, 3.683, 7.908], [5.137, 8.269, 7.908], [3.898, 12.854, 7.908], [1.497, 1.217, 9.08], [5.008, 5.802, 9.08], [3.769, 10.388, 9.08], [3.834, 0.708, 9.565], [2.595, 5.293, 9.565], [1.355, 9.879, 9.565], [3.889, 3.084, 9.727], [2.649, 7.669, 9.727], [1.41, 12.255, 9.727], [1.481, 3.621, 11.004], [4.995, 8.216, 10.999], [3.757, 12.805, 11.036], [2.813, 1.438, 11.112], [1.579, 6.027, 11.087], [5.089, 10.624, 11.102], [0.374, 0.975, 11.658], [3.886, 5.558, 11.631], [2.65, 10.15, 11.636], [3.71, 3.085, 12.793], [2.49, 7.688, 12.787], [1.274, 12.274, 12.832], [1.269, 2.616, 13.38], [4.802, 7.198, 13.315], [3.576, 11.776, 13.35], [2.642, 0.468, 13.514], [1.417, 5.042, 13.399], [4.92, 9.619, 13.41], [0.222, 1.069, 14.964], [3.79, 5.59, 14.769], [2.526, 10.131, 14.775], [0.264, 3.418, 14.677], [3.8, 7.961, 14.721], [2.587, 12.528, 14.886], [2.625, 2.982, 15.356], [1.384, 7.365, 15.28], [4.934, 11.922, 15.256], [3.303, 6.775, 17.357], [5.724, 18.135, 17.218], [1.937, 9.091, 17.428], [3.604, 13.871, 16.587], [5.125, 11.246, 17.671], [2.242, 15.848, 17.504], [4.426, 9.215, 16.299], [5.637, 6.713, 17.506], [2.768, 11.473, 16.984], [4.652, 15.852, 17.497], [5.981, 13.564, 17.332], [3.35, 18.213, 17.434], [4.844, 7.904, 19.385], [1.56, 5.566, 19.461], [3.479, 10.163, 19.386], [5.413, 14.708, 19.435], [2.1, 12.455, 19.352], [3.994, 17.044, 19.434], [2.473, 7.858, 19.455], [3.941, 5.589, 19.436], [5.883, 10.139, 19.514], [3.048, 14.711, 19.441], [4.442, 12.458, 19.499], [6.362, 17.055, 19.441], [3.218, 6.713, 21.448], [5.662, 18.177, 21.448], [1.807, 9.006, 21.448], [3.734, 13.591, 21.448], [5.146, 11.298, 21.448], [2.323, 15.884, 21.448], [4.182, 9.006, 21.448], [5.593, 6.713, 21.448], [2.771, 11.299, 21.448], [4.698, 15.884, 21.448], [6.11, 13.591, 21.448], [3.287, 18.177, 21.448], [4.888, 7.859, 23.441], [1.549, 5.567, 23.441], [3.476, 10.152, 23.441], [5.404, 14.738, 23.441], [2.065, 12.445, 23.441], [3.992, 17.03, 23.441], [2.513, 7.859, 23.441], [3.924, 5.567, 23.441], [5.851, 10.152, 23.441], [3.029, 14.738, 23.441], [4.44, 12.445, 23.441], [6.368, 17.03, 23.441]]}, "structure_relaxed_by_DFT": {"cell_angstrom": [[4.75, 0.0, 0.0], [1.032, 13.757, 0.0], [0.0, 0.0, 28.941]], "elements": ["Ta", "Ta", "Ta", "B", "B", "B", "Ta", "Ta", "Ta", "Ta", "Ta", "Ta", "B", "B", "B", "Ta", "Ta", "Ta", "Ta", "Ta", "Ta", "B", "B", "B", "Ta", "Ta", "Ta", "Ta", "Ta", "Ta", "B", "B", "B", "Ta", "Ta", "Ta", "Ta", "Ta", "Ta", "B", "B", "B", "Ta", "Ta", "Ta", "Ta", "Ta", "Ta", "B", "B", "B", "Ta", "Ta", "Ta", "Al", "Al", "Al", "Al", "Al", "Al", "Co", "Co", "Co", "Co", "Co", "Co", "Al", "Al", "Al", "Al", "Al", "Al", "Co", "Co", "Co", "Co", "Co", "Co", "Al", "Al", "Al", "Al", "Al", "Al", "Co", "Co", "Co", "Co", "Co", "Co", "Al", "Al", "Al", "Al", "Al", "Al", "Co", "Co", "Co", "Co", "Co", "Co"], "positions_angstrom": [[2.738, 3.954, 5.5], [1.499, 8.539, 5.5], [5.01, 13.125, 5.5], [0.295, 3.438, 5.976], [3.806, 8.023, 5.976], [2.567, 12.609, 5.976], [1.56, 1.172, 6.018], [5.071, 5.758, 6.018], [3.832, 10.343, 6.018], [3.934, 1.755, 7.234], [2.695, 6.34, 7.234], [1.456, 10.926, 7.234], [4.07, 4.171, 7.446], [2.831, 8.757, 7.446], [1.592, 13.342, 7.446], [1.626, 3.683, 7.908], [5.137, 8.269, 7.908], [3.898, 12.854, 7.908], [1.497, 1.217, 9.08], [5.008, 5.802, 9.08], [3.769, 10.388, 9.08], [3.834, 0.708, 9.565], [2.595, 5.293, 9.565], [1.355, 9.879, 9.565], [3.889, 3.084, 9.727], [2.649, 7.669, 9.727], [1.41, 12.255, 9.727], [1.477, 3.64, 10.999], [4.985, 8.237, 10.973], [3.756, 12.821, 11.016], [2.771, 1.471, 11.147], [1.53, 6.062, 11.125], [5.045, 10.663, 11.133], [0.35, 0.966, 11.634], [3.857, 5.555, 11.619], [2.618, 10.137, 11.606], [3.756, 3.082, 12.781], [2.498, 7.687, 12.78], [1.302, 12.27, 12.816], [1.302, 2.586, 13.32], [4.804, 7.18, 13.246], [3.589, 11.745, 13.29], [2.658, 0.433, 13.485], [1.423, 5.017, 13.4], [4.923, 9.589, 13.37], [0.241, 1.046, 14.912], [3.793, 5.589, 14.727], [2.51, 10.11, 14.744], [0.281, 3.394, 14.691], [3.762, 7.972, 14.735], [2.572, 12.531, 14.907], [2.633, 2.97, 15.327], [1.342, 7.366, 15.272], [4.936, 11.946, 15.225], [3.43, 6.828, 17.262], [5.804, 18.162, 17.16], [2.01, 9.105, 17.386], [3.653, 13.901, 16.552], [5.178, 11.232, 17.643], [2.302, 15.863, 17.468], [4.596, 9.445, 16.054], [5.774, 6.697, 17.489], [2.825, 11.507, 16.914], [4.718, 15.873, 17.411], [6.024, 13.564, 17.255], [3.431, 18.218, 17.344], [4.944, 7.923, 19.343], [1.658, 5.573, 19.433], [3.561, 10.175, 19.381], [5.49, 14.729, 19.383], [2.159, 12.462, 19.303], [4.085, 17.06, 19.379], [2.569, 7.872, 19.396], [4.031, 5.608, 19.37], [5.97, 10.162, 19.481], [3.125, 14.718, 19.38], [4.503, 12.48, 19.44], [6.452, 17.077, 19.382], [3.304, 6.732, 21.409], [5.747, 18.196, 21.409], [1.892, 9.025, 21.409], [3.82, 13.61, 21.409], [5.231, 11.318, 21.409], [2.409, 15.903, 21.409], [4.268, 9.025, 21.409], [5.679, 6.732, 21.409], [2.856, 11.318, 21.409], [4.784, 15.903, 21.409], [6.195, 13.61, 21.409], [3.372, 18.196, 21.409], [4.973, 7.878, 23.402], [1.634, 5.586, 23.402], [3.562, 10.171, 23.402], [5.489, 14.757, 23.402], [2.151, 12.464, 23.402], [4.078, 17.05, 23.402], [2.598, 7.878, 23.402], [4.01, 5.586, 23.402], [5.937, 10.171, 23.402], [3.114, 14.757, 23.402], [4.526, 12.464, 23.402], [6.453, 17.05, 23.402]]}, "notes_on_the_results": {"warnings": ["The first layer has been pulled out of shape. For 1 of its 6 Co, the nearest atom of the film's other layers is 3.56 Å away, against 2.40 Å as it was laid. Parting the film just behind that layer wasn't calculated."]}, "run_times": ["search of a film's placings with PET-MAD (102 atoms): 87 s on 16 vCPUs (AMD EPYC).", "r²SCAN+rVV10 relaxation of a slab, 5 runs (48 to 102 atoms): 49 to 1,044 s each on 16 vCPUs (AMD EPYC, Intel Xeon)."]}